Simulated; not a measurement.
{"formula": "FeTh2Se5", "space_group": "C2/c", "property": "Bader charges", "method": {"name": "r²SCAN, with Bader's analysis of the density", "program": "our DFT code", "known_error": "In our tests on over 100 crystals, our DFT code's and VASP's mean charges of an element differed by 0.01 e in the median, and by about 0.3 e at most, in perchlorates, where our DFT code's match a calculation with all the electrons."}, "notes": ["A Bader charge is not an oxidation state: in a salt it's usually smaller, and in an alloy it also counts how the atoms share the space.", "Our own script averages the atoms' charges, and gives any maximum of the density on a bond between two like atoms of a non-metal or metalloid to those atoms.", "The values leave out spin–orbit coupling.", "The remaining notes are on the crystal's structure and ground state.", "r²SCAN can choose the wrong magnetic order, or give one to a crystal that really has none."], "caution": "The crystal's structure or ground state is in some doubt; see the notes after the results.", "values": {"mean_charges_e": {"Fe": 0.99, "Th": 2.26, "Se": -1.1}, "mean_basin_volumes_Å3": {"Fe": 12.2, "Th": 21.1, "Se": 28.6}}, "structure": {"cell": {"a": 15.696, "b": 6.742, "c": 7.523, "beta": 97.34}, "sites": [["Fe", "4c", 0.25, 0.25, 0], ["Th", "8f", 0.1067, 0.219, 0.5821], ["Se", "4e", 0, 0.0785, 0.25], ["Se", "8f", 0.0908, 0.3773, 0.9327], ["Se", "8f", 0.2206, 0.0771, 0.312]], "relaxed_in": "r²SCAN", "starting_structure": "a calculated one from the Materials Project"}, "ground_state": {"method": "r²SCAN", "program": "our DFT code", "energy_above_hull_meV_per_atom": 28, "magnetic_order": "antiferromagnetic"}, "notes_on_the_results": {"notes": ["The remaining notes are on the crystal's structure and ground state.", "Without a U, the gap in r²SCAN of a compound with moments on an open d shell can be several times too narrow."]}, "run_times": {"this_property": ["Our DFT code, r²SCAN single point with Bader charges (16 atoms, 100 k-points, spin-polarised): 1.7 min on 16 vCPUs (AMD EPYC)."]}}